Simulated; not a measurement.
{"formula": "Zr2Ni2AlSb", "space_group": "I-42d", "property": "Seebeck coefficient against doping and temperature", "of": {"carriers": "holes"}, "method": {"name": "Boltzmann equation at a constant relaxation time, on r²SCAN's bands with spin–orbit coupling", "program": "The DFT code and BoltzTraP2 26.3.1", "known_error": "In our tests on 18 doped crystals with gaps under 1 eV in r²SCAN, it missed 76 measured coefficients by 24 μV/K in the median, and nine in ten by under 100."}, "notes": ["BoltzTraP2 interpolated the bands from 165 k-points that symmetry leaves distinct, and misses further points near the edges by about 1 meV.", "In an intermetallic compound of a transition metal, HSE06 can make the gap far too wide.", "Each mass is that of one parabolic band with as many holes and the same conductivity or Seebeck coefficient. Those are of the holes alone, and count the undoped crystal's own among them.", "The values without an axis are for grains of all orientations side by side.", "While one sign of carrier conducts, the coefficient depends on how the relaxation time changes with energy, and not on its length. The second set of values has scattering in proportion to the density of states, which in doped crystals missed measurements by more, nearly always falling short, and sometimes had the wrong sign.", "Doping only moves the Fermi level in the static crystal's bands, which is crude at 10²¹ per cm³. Phonon drag and polarons are left out, and whether the crystal can be so doped or so heated isn't calculated.", "The remaining notes are on the crystal's structure and ground state.", "In an intermetallic compound, boride, carbide or silicide of a transition metal, the gap in r²SCAN can be too wide as well as too narrow."], "caution": "Some of these results are doubtful; see the notes after them.", "structure": {"cell": {"a": 6.022, "c": 12.049}, "sites": [["Zr", "8c", 0, 0, 0.244], ["Ni", "8d", 0.2454, 0.25, 0.125], ["Al", "4a", 0, 0, 0], ["Sb", "4b", 0, 0, 0.5]], "relaxed_in": "r²SCAN", "starting_structure": "a calculated one from the Open Quantum Materials Database"}, "values": {"net_doping_per_cm3": [1e+18, 1e+19, 1e+20, 1e+21], "seebeck_coefficient_microvolt_per_K": {"300 K": [691, 493, 301, 135], "600 K": [115, 572, 392, 201], "900 K": [-303, -154, 383, 241]}, "seebeck_coefficient_with_scattering_by_density_of_states_microvolt_per_K": {"300 K": [578, 381, 194, 67], "600 K": [-414, 435, 312, 135], "900 K": [-423, -407, 162, 187]}, "seebeck_coefficient_by_axis_microvolt_per_K": {"a": {"300 K": [689, 492, 299, 130], "600 K": [226, 570, 385, 193], "900 K": [-257, -87, 386, 232]}, "c": {"300 K": [717, 520, 336, 208], "600 K": [-356, 597, 468, 276], "900 K": [-416, -348, 362, 304]}}, "conductivity_over_relaxation_time_1e18_per_ohm_m_s": {"300 K": [0.016, 0.15, 1.5, 12], "600 K": [0.022, 0.1, 1.0, 9.0], "900 K": [0.42, 0.35, 0.78, 6.8]}, "conductivity_over_relaxation_time_by_axis_1e18_per_ohm_m_s": {"a": {"300 K": [0.022, 0.22, 2.1, 17], "600 K": [0.026, 0.14, 1.4, 12], "900 K": [0.45, 0.39, 1.0, 8.9]}, "c": {"300 K": [0.0025, 0.024, 0.23, 2.2], "600 K": [0.012, 0.027, 0.26, 2.7], "900 K": [0.37, 0.27, 0.31, 2.7]}}, "undoped_seebeck_coefficient_microvolt_per_K": {"600 K": -384, "900 K": -316}, "undoped_seebeck_coefficient_with_scattering_by_density_of_states_microvolt_per_K": {"600 K": -583, "900 K": -423}, "undoped_seebeck_coefficient_by_axis_microvolt_per_K": {"a": {"600 K": -296, "900 K": -273}, "c": {"600 K": -607, "900 K": -420}}, "undoped_conductivity_over_relaxation_time_1e18_per_ohm_m_s": {"600 K": 0.026, "900 K": 0.44}, "undoped_conductivity_over_relaxation_time_by_axis_1e18_per_ohm_m_s": {"a": {"600 K": 0.028, "900 K": 0.46}, "c": {"600 K": 0.022, "900 K": 0.38}}, "undoped_carriers_of_each_sign_per_cm3": {"600 K": 5.5e+17, "900 K": 1e+19}, "fermi_level_below_the_valence_band_top_eV": {"300 K": [-0.14, -0.08, -0.02, 0.06], "600 K": [-0.34, -0.23, -0.11, 0.02], "900 K": [-0.41, -0.37, -0.23, -0.05]}, "conductivity_mass_in_electron_masses": {"300 K": [1.8, 1.8, 1.9, 2.3], "600 K": [2.8, 2.8, 2.8, 3.1], "900 K": [3.8, 3.8, 3.8, 4.1]}, "seebeck_mass_in_electron_masses": {"300 K": [4.6, 4.6, 4.8, 5.3], "600 K": [4.9, 4.9, 4.9, 4.9], "900 K": [4.6, 4.6, 4.6, 4.6]}, "highest_power_factor_over_relaxation_time_1e10_W_per_m_K2_s": {"300 K": 23, "600 K": 36, "900 K": 40}, "doping_at_that_power_factor_per_cm3": {"300 K": 8e+20, "600 K": 1e+21, "900 K": 1e+21}, "seebeck_coefficient_at_that_power_factor_microvolt_per_K": {"300 K": 152, "600 K": 201, "900 K": 241}, "gap_of_these_bands_eV": 0.67}, "ground_state": {"method": "r²SCAN", "program": "dft", "energy_above_hull_meV_per_atom": 0, "magnetic_order": "none"}, "notes_on_the_results": {"notes": ["The undoped crystal's own electrons and holes change the coefficient by 10 μV/K or more up to 10¹⁹ per cm³ at 600 K and up to 10²⁰ at 900 K, and the second set's often at heavier doping and lower temperature too. Those values, of which some even have their sign reversed, hang on the gap, and on giving electrons and holes the same relaxation time. HSE06 gives these bands a gap of 0.71 eV.", "The bands have a gap of 0.67 eV, against a gap of 0.68 eV without spin–orbit coupling.", "Within 0.3 eV of their top, the valence bands have maxima at the zone-boundary point k = (0, 0, 1) (one valley, shared by 2 bands), at Γ (one valley, 0.12 eV lower), at Γ (one valley, 0.14 eV lower), at Γ (one valley, 0.19 eV lower) and further off at other points. Here k is in the reciprocal axes of the conventional cell. Valleys with a barrier of under 15 meV between them count as one.", "The undoped values hang on the gap, and the coefficient above all on the assumption that electrons and holes have the same relaxation time. At 300 K the gap is too wide for the sums to give them.", "The highest power factor is sought among the dopings of 10¹⁷ to 10²¹ per cm³ that give the coefficient the carriers' own sign, and leave the Fermi level within 0.5 eV of the gap. At 600 and 900 K it is still rising at one of those limits."]}, "run_times": {"this_property": ["r²SCAN+SOC single point with band energies, 3 runs (12 atoms, 5×5×5 k-mesh): from 24 s (bands at 27 k-points) to 55 s (bands at 76 k-points) on 16 vCPUs (AMD EPYC), summing to 2.2 min.", "BoltzTraP2, band interpolation and Boltzmann transport (12 atoms, 26 bands, 165 irreducible k-points): 7 s on 4 vCPUs (AMD EPYC).", "BoltzTraP2, band interpolation and search for valleys (12 atoms, 26 bands, 165 irreducible k-points): 3 s on 4 vCPUs (AMD EPYC).", "Together these used 36 vCPU-minutes."]}}